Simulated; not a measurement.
{"formula": "CaAgCl4", "space_group": "I4_1md", "property": "band gap", "method": {"name": "HSE06, without phonons or spin–orbit coupling", "program": "dft", "known_error": "We have no test on such magnets, and in our tests on 44 magnetic insulators of 3d metals HSE06 missed the measured gap by 0.7 eV on average."}, "notes": ["The least direct gap is taken within one spin.", "HSE06's band edges were sought on its k-mesh, at points where the ground state's bands lie at or near their edges, and where its own levels pointed to a narrower gap. So a place that symmetry doesn't fix is usually taken from those bands, and is only rough.", "Coordinates of k are in the reciprocal axes of the conventional cell.", "The remaining notes are on the crystal's structure and ground state.", "r²SCAN+rVV10 can choose the wrong magnetic order, or give one to a crystal that really has none."], "structure": {"cell": {"a": 8.996, "c": 7.779}, "sites": [["Ag", "4a", 0, 0, 0], ["Ca", "4a", 0, 0, 0.4982], ["Cl", "8b", 0, 0.3039, 0.4847], ["Cl", "8b", 0, 0.3112, 0.0211]], "relaxed_in": "r²SCAN+rVV10", "starting_structure": "a calculated one from the Alexandria database"}, "values": {"band_gap_eV": 1.33, "gap_type": "between opposite spins", "valence_top_at": "near k = (0.42, 0.42, 0)", "conduction_bottom_at": "near k = (0, 0, 0.52)", "least_direct_gap_eV": 1.72, "least_direct_gap_at": "Γ", "sizes_of_the_largest_moments_within_atomic_spheres_μB": {"Ag": 0.42, "Cl": 0.16}}, "ground_state": {"method": "r²SCAN+rVV10", "program": "dft", "energy_above_hull_meV_per_atom": 43, "band_gap_eV": 0.41, "magnetic_order": "ferromagnetic"}, "notes_on_the_results": {"notes": ["The valence top is in the majority spin, and the conduction bottom in the other."]}, "run_times": {"this_property": ["HSE06 single point with band energies (12 atoms, 3×3×3 k-mesh, bands at 7 k-points, spin-polarised): 56 s on 16 vCPUs (Intel Xeon)."]}}